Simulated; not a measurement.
{"formula": "Y2NbPd9", "space_group": "P4/mmm", "property": "electric field gradients and quadrupole couplings", "method": {"name": "r²SCAN", "program": "our DFT code", "known_error": "In our tests on 74 crystals, 83 quadrupole couplings of various elements lay typically 10% from the measured ones, and within 25% four times in five, though small ones can be far off."}, "notes": ["The gradients are for atoms at rest. Vzz is the tensor's principal value of largest size. A coupling is the size of eQVzz/h, for the isotope's tabulated quadrupole moment Q (Stone, IAEA, INDC(NDS)-0833, 2021). A site's number counts its element's sites in the structure's order."], "caution": "Some of these results are doubtful; see the notes after them.", "structure": {"cell": {"a": 4.036, "c": 12.142}, "sites": [["Y", "2g", 0, 0, 0.3332], ["Nb", "1a", 0, 0, 0], ["Pd", "1c", 0.5, 0.5, 0], ["Pd", "2e", 0, 0.5, 0.5], ["Pd", "2h", 0.5, 0.5, 0.3263], ["Pd", "4i", 0, 0.5, 0.1532]], "relaxed_in": "r²SCAN", "starting_structure": "a calculated one from the Alexandria database"}, "values": {"sites": {"Y": {"Vzz_1e21_V_per_m2": 0.4, "asymmetry": 0.0}, "Nb": {"Vzz_1e21_V_per_m2": -2.36, "asymmetry": 0.0, "Vzz_axis": "along c", "isotope": "93Nb", "quadrupole_coupling_size_MHz": 18.3, "highest_NQR_line_MHz": 3.04}, "Pd1": {"Vzz_1e21_V_per_m2": -8.65, "asymmetry": 0.0, "isotope": "105Pd", "quadrupole_coupling_size_MHz": 138, "highest_NQR_line_MHz": 41.4}, "Pd2": {"Vzz_1e21_V_per_m2": -11.5, "asymmetry": 0.12, "isotope": "105Pd", "quadrupole_coupling_size_MHz": 184, "highest_NQR_line_MHz": 55.1}, "Pd3": {"Vzz_1e21_V_per_m2": -10.7, "asymmetry": 0.0, "isotope": "105Pd", "quadrupole_coupling_size_MHz": 171, "highest_NQR_line_MHz": 51.4}, "Pd4": {"Vzz_1e21_V_per_m2": -8.53, "asymmetry": 0.17, "isotope": "105Pd", "quadrupole_coupling_size_MHz": 136, "highest_NQR_line_MHz": 40.6}}}, "ground_state": {"method": "r²SCAN", "program": "our DFT code", "energy_above_hull_meV_per_atom": 0, "magnetic_order": "none"}, "notes_on_the_results": {"notes": ["By Löwdin's projections, Nb's d orbitals hold 4.01 electrons, and dxy + dx²−y² − (dxz + dyz)/2 − dz² is −0.08, with z along the axis of Vzz. These counts move charge from anions to cations, so they compare only between sites with like neighbours, and to about 0.03 electron. A positive imbalance makes Vzz more positive, but uneven p orbitals, which aren't counted, often outweigh it.", "The gradient at Pd1, Pd2, Pd3 and Pd4 is what is left of large parts that cancel. In our repeats of gradients over 0.3 × 10²¹ V/m² that passed our other checks, our DFT code's and VASP's sizes differed by over a quarter at 3 of 36 sites of Pd and 12 of 55 of Pt.", "At Y, Pd1, Pd2, Pd3 and Pd4, a coarser mesh of k-points may change the gradient by up to a quarter, or by 0.04 × 10²¹ V/m² where it is small."]}, "run_times": {"this_property": ["Our DFT code, r²SCAN single point with electric field gradients (12 atoms, 968 k-points): 13 s on 16 vCPUs (AMD EPYC).", "Our DFT code, r²SCAN single point with electric field gradients (12 atoms, 432 k-points): 25 s on 4 vCPUs (AMD EPYC).", "Our DFT code, r²SCAN single point (12 atoms, 432 k-points): 32 s on 4 vCPUs (AMD EPYC).", "Together these used 7.3 vCPU-minutes."]}}